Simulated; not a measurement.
{"formula": "Cu2Zn(SO3)2·2H2O", "space_group": "P2_1/c", "property": "orbital make-up of the electronic states", "method": {"name": "r²SCAN, with Löwdin's projections of the states", "program": "our DFT code", "known_error": "In our tests on 61 crystals, our DFT code and VASP agreed within 0.05 eV on a centre and 1 point on a share nine times in ten, but another choice of orbitals often changes a share by 10 to 60% of itself, and typically moves a centre by 0.1 eV, or by 0.3 for an early metal's d and 0.7 for a metal's p."}, "notes": ["Our DFT code projects the states on free atoms' orbitals, made orthogonal by Löwdin's method, and our own script averages over energy, so counts and shares are approximate.", "A shell's centre is the mean energy of the middle 80% of its filled states, over all its element's atoms, and its marks are the means around their 10% and 90% points. Its count includes its share of the bonds, so a formally empty shell has one too.", "What a shell has below the lowest energy that is counted, as in the 2s bands of N, O and F, is left out, so its count can be short.", "In our tests against measurement (in arXiv:1505.05245 and arXiv:2007.11150), r²SCAN put the d states of Zn and Cd 1.6 to 3.2 eV too high.", "Energies are from the valence-band top, and states are counted down to −12 eV, or −17 for Zn 3d. A shell may have gaps between its marks, so its centre is a mean and needn't be a level. Weight in a distant band can pull a mark far out, and the centre too.", "The shares of the highest filled and the lowest empty state are means over any states that are degenerate with them. Those within 0.3 eV can differ, since a flatter band nearby can outweigh that state.", "The remaining notes are on the crystal's structure and ground state.", "r²SCAN binds monovalent Cu in oxides too weakly against divalent Cu and the metal, by about 0.1 eV for each Cu atom in our test against measurement. So it makes Cu₂O unstable against CuO and Cu, though the real one is stable.", "r²SCAN puts Cu's and Ag's filled d levels too high, so such a compound's gap is typically 0.8 to 1.5 eV too narrow, and can close."], "caution": "Some of these results are doubtful; see the notes after them.", "structure": {"cell": {"a": 5.607, "b": 7.781, "c": 9.621, "beta": 123.03}, "sites": [["Cu", "4e", 0.1924, 0.1202, 0.4521], ["Zn", "2a", 0, 0, 0], ["H", "4e", 0.504, 0.6109, 0.6253], ["H", "4e", 0.4757, 0.5873, 0.3545], ["S", "4e", 0.1274, 0.632, 0.8644], ["O", "4e", 0.0404, 0.242, 0.5851], ["O", "4e", 0.0491, 0.1424, 0.825], ["O", "4e", 0.3999, 0.731, 0.9244], ["O", "4e", 0.4302, 0.5147, 0.6551]], "relaxed_in": "r²SCAN", "starting_structure": "a measured one from the Crystallography Open Database"}, "values": {"filled_shells": {"Cu 3d": {"electrons_per_atom": 9.7, "centre_eV": -0.78, "lower_mark_eV": -2.7, "upper_mark_eV": -0.2}, "Zn 3d": {"electrons_per_atom": 10.0, "centre_eV": -5.67, "lower_mark_eV": -7.1, "upper_mark_eV": -3.8}, "H 1s": {"electrons_per_atom": 0.3, "centre_eV": -8.85, "lower_mark_eV": -9.6, "upper_mark_eV": -5.7}, "S 3p": {"electrons_per_atom": 2.0, "centre_eV": -7.34, "lower_mark_eV": -8.9, "upper_mark_eV": -2.3}, "O 2p": {"electrons_per_atom": 4.9, "centre_eV": -5.08, "lower_mark_eV": -8.8, "upper_mark_eV": -2.2}}, "shares_within_0.3_eV_of_the_valence_band_top_percent": {"Cu 3d": 70, "O 2p": 17, "S 3p": 3, "the rest": 9}, "shares_within_0.3_eV_of_the_conduction_band_bottom_percent": {"S 3p": 24, "O 2p": 13, "H 1s": 5, "Cu 3d": 4, "the rest": 55}, "shares_of_the_highest_filled_state_percent": {"Cu 3d": 71, "O 2p": 18, "S 3p": 3, "the rest": 9}, "shares_of_the_lowest_empty_state_percent": {"S 3p": 18, "O 2p": 10, "H 1s": 8, "Cu 3d": 3, "the rest": 60}}, "ground_state": {"method": "r²SCAN", "program": "our DFT code", "energy_above_hull_meV_per_atom": 89, "magnetic_order": "none"}, "notes_on_the_results": {"notes": ["The rest of the states lies in shells that aren't named, such as most elements' outer s, or in no orbital, as between the atoms. At the conduction-band bottom it is so large that the named shells are a poor description. Most metals' empty p shells aren't projected on, so their neighbours' counts and shares take in part of that weight."]}, "run_times": {"this_property": ["Our DFT code, r²SCAN single point with density of states (34 atoms, 60 k-points, 490-point k-mesh for the density of states): 60 s on 16 vCPUs (AMD EPYC)."]}}